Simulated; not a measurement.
{"film": "amorphous In–Zn oxide (In:Zn = 2:1)", "defect": "two H in an oxygen vacancy", "method": "Plane-wave PAW DFT in VASP 6.6.1, with the potentials In_d, Ga_d_GW, Zn, O and H, at 450 eV, in a periodic amorphous cell of about 72 metal atoms, made self-consistent at the one k-point (¼, ¼, ¼). Each run begins with a rough one in PBEsol, which in a charged cell gives a BRMIX warning, as it starts from neutral atoms. Every run is a single point at a structure that r²SCAN relaxed in our DFT code, in a cell that a learned potential had quenched. A defect's structure is a minimum from a search about one site. It needn't be the lowest there, nor its charge the stable one. The cell has one defect for about 100 O, and a uniform background cancels any charge. Its O are matched to the perfect film's by the least movement, which also names any vacant site, and a distance from the defect is from the nearest of that site and its H. r²SCAN and LAK are meta-GGAs, and HSE06 is a screened hybrid. A quadrupole coupling, as NMR sees it, is C_Q = eQV_zz/h, where V_zz is the largest principal value in size of the electric field gradient at the nucleus, with the atoms at rest and no spin. η is that tensor's asymmetry, from 0 to 1, and near 1 the sign of C_Q means little. Q is 2.85783 for ²H, −25.58 for ¹⁷O, 772 for ¹¹⁵In, 107 for ⁷¹Ga and 122 for ⁶⁷Zn, in mb (Pyykkö, Mol. Phys. 116, 1328, 2018), the last good to 8%. The cores are frozen, so their polarisation is left out. The atoms described are any H, any hydroxyl's O, the nearest metal to any H on metal and, where electrons are trapped, the nearby metal or pair of metals whose spheres gain most s electrons in r²SCAN. Beside an H, those must also match the metals that hold the electrons in our DFT code. If that leaves no O or no metal, the most changed one is added, which is that within 4 Å whose 1s level the defect moves most, up or down. In, Ga and Zn count as bonded to O within 2.65, 2.35 and 2.5 Å, and to H within 2.45, 2.2 and 2.25, and H to O within 1.3.", "film's_making": "The film is modelled by 8 cubic, periodic and stoichiometric cells of 168 atoms, with no surface and no hydrogen of their own. A learned potential cooled each from a melt, at 30 K/ps from 1,900 to 700 K, at no pressure. Most compositions were cooled more slowly, but those like this one then tend to crystallise. r²SCAN relaxed the cells to zero pressure, though a cube keeps a shear stress of about 1 GPa, and aged them: it put a vacancy (neutral, and +2) or a proton at each O, or a hydride beside each metal atom, relaxed, undid that and relaxed again, and kept any form that was over 0.04 eV lower with no O–O or metal–metal bond. A wider search can still find lower ones. A sputtered or ALD film isn't made so, and its structure may differ.", "known_errors": "Against PySCF's r²SCAN with all electrons in 11 small molecules, the gradients at In, Ga and Zn were on average 10 to 12% too small with the usual potentials, and 2 to 4% with semicore ones, which free the next s and p shells. With either they were about 4% too small at O, and 3% too large at H. In four cells of amorphous InGaZnO₄, semicore potentials raised In's by 10%, Ga's by 9% and Zn's by 4%. No value here is corrected for that. In five defects' cells with the usual potentials, a cutoff of 600 eV or four k-points moved an element's in r²SCAN by under 1% on average. No larger cell was tried, and no second code has repeated a film.", "lab_check": "Against seven measured couplings of Zn, Ga and O in crystalline oxides and hydroxides, r²SCAN's median miss was 20%, which misses our bar of 15%, LAK's 20% and HSE06's 18%. r²SCAN's were 20 to 26% too small at three Ga, 43% at the one Zn, and up to 17% too large at three O. With semicore potentials, which we tried afterwards, its median miss was 18%. We found none at In or H, or in a film.", "series": "Quadrupole couplings: pairs of H in oxygen vacancies in amorphous In–Zn oxide (In:Zn = 2:1)", "cell": {"name": "cell 4, site 82", "atoms_with_no_defect": "In48 Zn24 O96", "side_Å": 13.02, "film's_density_g/cm³": 6.48}, "charge": "0", "hydrogen_is": "two H on metals", "metals_about_the_vacant_site_in_the_perfect_film": "In2Zn2", "atoms_within_4_Å_of_the_defect_or_described_below,_by_their_numbers_in_this_cell,_xyz_in_Å": "the vacant site: -0.58 -0.40 -0.20; H 167: 0.00 0.00 0.00; H 168: -1.35 -1.78 -0.33; Zn 59: -0.49 1.08 1.24; In 12: -2.38 -1.42 1.16; In 31: 1.65 -0.87 -0.24; In 18: -2.27 -2.23 -1.92; O 133: -0.26 2.59 0.00; O 74: 1.00 -2.90 -0.66; O 98: 1.59 -0.69 1.99; O 121: -4.01 -1.47 -0.13; O 129: -2.24 -4.27 -1.14; O 139: -2.39 0.63 1.68; O 157: 2.51 1.18 -0.82; O 161: -1.01 -2.44 2.48; O 125: -2.43 -0.38 -2.84; Zn 56: -0.44 2.46 -1.90; O 82: -0.65 -2.90 -3.24; Zn 53: 1.69 2.76 -0.07; O 150: 0.54 1.21 -2.96; O 96: 0.21 1.30 3.06; O 120: 2.50 -1.12 -2.25; O 107: -4.26 -3.02 -2.39; In 41: -0.86 -5.52 -0.34; In 7: 0.28 -0.79 3.80; In 28: 1.49 -2.98 -2.77; O 108: -3.68 -1.55 2.87", "about_this_form": ["The film doesn't go back once this defect is undone, so its changes include a lasting rearrangement."], "nuclei": [{"nucleus": "²H of atom 167", "is": "an H on metal", "neighbours_(and_how_many_O_each_metal_has)": "Zn at 1.71 Å (3 O), In at 1.88 Å (5 O); nearest O at 2.60 and 2.64 Å; H at 2.26 Å", "C_Q_MHz": {"r²SCAN": 0.058, "LAK": 0.059, "HSE06": 0.06}, "η": {"r²SCAN": 0.29, "LAK": 0.29, "HSE06": 0.29}}, {"nucleus": "²H of atom 168", "is": "an H on metal", "neighbours_(and_how_many_O_each_metal_has)": "In at 1.85 Å (4 O), In at 1.89 Å (5 O); nearest O at 2.62 and 2.68 Å; H at 2.26 Å", "C_Q_MHz": {"r²SCAN": 0.053, "LAK": 0.055, "HSE06": 0.055}, "η": {"r²SCAN": 0.52, "LAK": 0.53, "HSE06": 0.5}}, {"nucleus": "¹⁷O of atom 74", "is": "the most changed O within 4 Å", "neighbours_(and_how_many_O_each_metal_has)": "In at 2.13 Å (6 O), In at 2.17 Å (6 O), In at 2.17 Å (5 O)", "from_the_defect_Å": 2.62, "in_the_perfect_film": "In at 2.17 Å (5 O), In at 2.18 Å (6 O), In at 2.20 Å (6 O), In at 2.26 Å (6 O)", "moved_from_there_Å": 0.15, "in_the_perfect_film_in_r²SCAN": {"C_Q_MHz": 1.58, "η": 0.97}, "C_Q_MHz": {"r²SCAN": 2.71, "LAK": 2.53, "HSE06": 2.78}, "η": {"r²SCAN": 0.56, "LAK": 0.56, "HSE06": 0.57}}, {"nucleus": "⁶⁷Zn of atom 59", "is": "the nearest metal to an H on metal", "neighbours": "O at 1.96, 1.96 and 2.00 Å; H at 1.71 Å; nearest metal Zn at 3.05 Å", "from_the_defect_Å": 1.71, "in_the_perfect_film": "O at 1.95, 1.96, 2.01 and 2.07 Å; nearest metal Zn at 2.89 Å", "moved_from_there_Å": 0.16, "in_the_perfect_film_in_r²SCAN": {"C_Q_MHz": 21.2, "η": 0.82}, "C_Q_MHz": {"r²SCAN": -16.3, "LAK": -16.5, "HSE06": -16.6}, "η": {"r²SCAN": 0.77, "LAK": 0.74, "HSE06": 0.74}}, {"nucleus": "¹¹⁵In of atom 12", "is": "the nearest metal to an H on metal", "neighbours": "O at 2.08, 2.12, 2.15 and 2.15 Å; H at 1.85 Å; nearest metal Zn at 3.13 Å", "from_the_defect_Å": 1.85, "in_the_perfect_film": "O at 2.11, 2.16, 2.22, 2.23, 2.23 and 2.32 Å; nearest metal Zn at 2.98 Å", "moved_from_there_Å": 0.15, "in_the_perfect_film_in_r²SCAN": {"C_Q_MHz": -187, "η": 0.48}, "C_Q_MHz": {"r²SCAN": 242, "LAK": 241, "HSE06": 251}, "η": {"r²SCAN": 0.33, "LAK": 0.34, "HSE06": 0.31}}], "other_atoms_within_4_Å": {"columns": "the atom (and its neighbours), its distance from the defect in Å, C_Q in MHz in the perfect film in r²SCAN, the same here in r²SCAN, LAK and HSE06, and η here in r²SCAN", "rows": ["In 31 (5 O and 1 H, was 6 O) 1.88 -150 -165 -164 -174 0.51", "In 18 (5 O and 1 H, was 4 O) 1.89 -287 -176 -174 -189 0.78", "O 133 (Zn4) 2.60 -1.09 2.34 2.22 2.42 0.74", "O 98 (In3Zn) 2.64 3.07 3.60 3.50 3.72 0.02", "O 121 (In3Zn, was In2Zn) 2.68 4.03 3.27 3.08 3.41 0.23", "O 129 (In3) 2.77 4.46 4.98 4.58 5.23 0.86", "O 139 (In2Zn2) 2.81 -2.39 -2.83 -2.63 -2.95 0.94", "O 157 (In2Zn2) 2.90 1.53 1.39 1.40 1.43 0.92", "O 161 (In4) 2.90 -1.93 -2.75 -2.45 -2.95 0.16", "O 125 (In3, was In3Zn) 3.07 3.64 5.22 4.75 5.53 0.43", "Zn 56 (4 O, was 5 O) 3.14 14.2 21.2 21.5 21.7 0.59", "O 82 (In3Zn) 3.20 -3.28 2.76 2.62 2.93 0.62", "Zn 53 (4 O) 3.24 11.0 9.0 9.2 9.3 0.93", "O 150 (In2Zn) 3.24 5.02 5.80 5.38 6.06 0.76", "O 96 (InZn3, was In2Zn3) 3.33 1.84 2.08 1.97 2.16 0.48", "O 120 (In4) 3.55 -1.46 -1.16 -1.20 1.22 0.98", "O 107 (In4) 3.77 1.95 -1.93 -1.79 -2.08 0.62", "In 41 (5 O) 3.77 146 -293 -289 -311 0.49", "In 7 (6 O) 3.89 84 -76 -75 -78 0.76", "In 28 (6 O) 3.93 134 136 134 145 0.84", "O 108 (In4) 3.97 1.60 1.90 1.79 1.96 0.49"]}, "run_times": ["r²SCAN ground state, with core levels and field gradients, in VASP, 2 runs (168 to 169 atoms): 607 to 707 s each on 16 vCPUs (AMD EPYC).", "LAK ground state, with core levels and field gradients, in VASP (169 atoms): 583 s on 16 vCPUs (AMD EPYC).", "HSE06 ground state, with core levels and field gradients, in VASP (169 atoms): 2,010 s on 16 vCPUs (AMD EPYC)."]}